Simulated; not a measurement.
{"material": "amorphous Ca₀.₆Si₀.₄O₁.₄ on Si", "family": "amorphous insulators on silicon, germanium and other cubic channels", "design": {"channel": "Si", "host": "Ca", "guest": "Si", "share": 0.4, "nitrogen": 0}, "what": "one periodic stack of amorphous Ca₀.₆Si₀.₄O₁.₄ and Si(001), with two interfaces", "formula": "Ca31O89Si109", "method": "A stack is periodic, with two abrupt interfaces on Si(001), and has no native oxide, interlayer, hydrogen or fixed charge. The insulator has just enough extra anions to take the electrons of the faces' cut bonds. The insulator was melted and quenched between the faces by the learned potential PET-MAD, with every mass set to 25 u, under restraints that keep the channel whole, its back bonds free of anions, the anions apart and the film unpolarised. Then r²SCAN relaxed it for up to about eight steps at one k-point, with the channel's inner planes held, and lined up the two sides by the potentials at their atoms. The insulator's edges are medians over 6 cells of the glass alone, which PET-MAD quenched and r²SCAN relaxed. They are from PBE0 with 1/ε∞ of exact exchange, in one snapshot of PET-MAD's zero-point and 300 K vibrations. The channel's edges are HSE06's at r²SCAN's lattice, with the valence edge raised as spin–orbit coupling raises r²SCAN's. The code is our DFT code, but for the channel's lattice and spin–orbit shift and the glass's ε∞, which are VASP's.", "check_against_measurements": {"summary": "This method failed its check, against internal photoemission from one group on 12 channels and photoemission from seven groups on silicon. Between channels, a change in the insulator's conduction edge over the channel's valence edge was 0.68 eV off (root mean square), where 0.5 was allowed and predicting no change gives 0.70. A change of insulator was 0.69 eV off for electrons, against 0.64, and 0.87 for holes, against 0.92. Without silica, both were about twice as far off as predicting no change. Against internal photoemission, the conduction edges of insulators other than silica lay 0.5 eV too low on silicon, on average, and 0.5 eV too high on germanium. Barriers for holes were 0.7 eV too high on average, and Al₂O₃'s and HfO₂'s on silicon 0.9 to 2.3 eV too high. Nine of the alloy channels weren't compared, SiGe among them. The channel's gap, which the barrier for electrons subtracts, is unchecked, as are the density, the permittivity and the bonds.", "properties": {}}, "caveats": ["The potential feels no long-range field, and it sets where the ions near the interface end up, and so the interface's dipole. Melting eight pairs again in r²SCAN moved their mean barriers by up to 0.7 eV, and the standard errors leave that out.", "A stack has a gap if r²SCAN gives it over 0.3 eV at its one k-point. The others are averaged in, and the mean is unsound if they are the majority.", "By our own rule, a cell is partly crystallised if its cations' strongest Bragg peak is over half a perfect crystal's. Glassy ones have 0.15 to 0.4 of it, and some lie between.", "The hybrid's gaps of these glasses can miss those of real films by about 2 eV either way. Silica's is 9.9 eV against a measured 8.9 (Afanas'ev and Stesmans, 2000)."], "this_stack": {"electron_barrier_ev": 2.061, "hole_barrier_ev": 3.597, "r2scan_gap_at_one_k_point_ev": 1.26}, "mean_of_all_stacks": {"electron_barrier_ev": 1.886, "hole_barrier_ev": 3.772, "percent_with_a_gap": 100.0}, "partly_crystallised": false, "strongest_bragg_peak_of_the_cations": 0.167, "mean_atom_of_the_channel_faces": {"bonds_to_insulator_anions": 2.0, "bonds_to_insulator_cations": 0.0, "bonds_along_the_face": 0.0, "share_with_under_four_bonds": 0.0}, "largest_force_left_ev_angstrom": 0.41, "quench_ps": 13.8, "structure_from_learned_potential": {"lattice_angstrom": [[10.88, 0.0, 0.0], [0.0, 10.88, 0.0], [0.0, 0.0, 33.133]], "sites_fractional": [["Si", 0.0283, 0.0124, 0.4026], ["Si", 0.2395, 0.213, 0.4087], ["Si", 0.023, 0.5097, 0.4136], ["Si", 0.2266, 0.735, 0.4133], ["Si", 0.5153, 0.0087, 0.4106], ["Si", 0.7076, 0.236, 0.4153], ["Si", 0.526, 0.5311, 0.4113], ["Si", 0.7323, 0.7392, 0.409], ["Si", 0.1311, 0.3699, 0.3718], ["Si", 0.38, 0.1156, 0.3671], ["Si", 0.1341, 0.8704, 0.365], ["Si", 0.3754, 0.631, 0.3721], ["Si", 0.622, 0.3794, 0.3698], ["Si", 0.8679, 0.131, 0.3746], ["Si", 0.6272, 0.8777, 0.368], ["Si", 0.8775, 0.6201, 0.3725], ["Si", 0.9968, 0.2511, 0.3307], ["Si", 0.2537, 0.9987, 0.3258], ["Si", 0.9971, 0.7467, 0.3286], ["Si", 0.2533, 0.5002, 0.3301], ["Si", 0.4988, 0.2526, 0.3283], ["Si", 0.754, 0.0041, 0.3291], ["Si", 0.4981, 0.7523, 0.3287], ["Si", 0.7524, 0.4996, 0.3292], ["Si", 0.125, 0.125, 0.2873], ["Si", 0.375, 0.375, 0.2873], ["Si", 0.125, 0.625, 0.2873], ["Si", 0.375, 0.875, 0.2873], ["Si", 0.625, 0.125, 0.2873], ["Si", 0.875, 0.375, 0.2873], ["Si", 0.625, 0.625, 0.2873], ["Si", 0.875, 0.875, 0.2873], ["Si", 0.0, 0.0, 0.2463], ["Si", 0.25, 0.25, 0.2463], ["Si", 0.0, 0.5, 0.2463], ["Si", 0.25, 0.75, 0.2463], ["Si", 0.5, 0.0, 0.2463], ["Si", 0.75, 0.25, 0.2463], ["Si", 0.5, 0.5, 0.2463], ["Si", 0.75, 0.75, 0.2463], ["Si", 0.125, 0.375, 0.2052], ["Si", 0.375, 0.125, 0.2052], ["Si", 0.125, 0.875, 0.2052], ["Si", 0.375, 0.625, 0.2052], ["Si", 0.625, 0.375, 0.2052], ["Si", 0.875, 0.125, 0.2052], ["Si", 0.625, 0.875, 0.2052], ["Si", 0.875, 0.625, 0.2052], ["Si", 0.0, 0.25, 0.1642], ["Si", 0.25, 0.0, 0.1642], ["Si", 0.0, 0.75, 0.1642], ["Si", 0.25, 0.5, 0.1642], ["Si", 0.5, 0.25, 0.1642], ["Si", 0.75, 0.0, 0.1642], ["Si", 0.5, 0.75, 0.1642], ["Si", 0.75, 0.5, 0.1642], ["Si", 0.125, 0.125, 0.1231], ["Si", 0.375, 0.375, 0.1231], ["Si", 0.125, 0.625, 0.1231], ["Si", 0.375, 0.875, 0.1231], ["Si", 0.625, 0.125, 0.1231], ["Si", 0.875, 0.375, 0.1231], ["Si", 0.625, 0.625, 0.1231], ["Si", 0.875, 0.875, 0.1231], ["Si", 0.0025, 0.9983, 0.0802], ["Si", 0.2504, 0.2507, 0.0805], ["Si", 0.998, 0.5059, 0.0828], ["Si", 0.2535, 0.749, 0.0809], ["Si", 0.4939, 0.0024, 0.0829], ["Si", 0.7548, 0.2453, 0.0827], ["Si", 0.5005, 0.4989, 0.0807], ["Si", 0.7518, 0.7495, 0.0811], ["Si", 0.127, 0.3874, 0.0424], ["Si", 0.3703, 0.12, 0.0384], ["Si", 0.1304, 0.8745, 0.0387], ["Si", 0.384, 0.6293, 0.0378], ["Si", 0.6294, 0.3686, 0.0427], ["Si", 0.8803, 0.1263, 0.0387], ["Si", 0.6205, 0.8772, 0.0438], ["Si", 0.8782, 0.6272, 0.0386], ["Si", 0.9814, 0.2872, 0.0025], ["Si", 0.2678, 0.9772, 0.9935], ["Si", 0.0283, 0.7299, 0.9973], ["Si", 0.2356, 0.5263, 0.9993], ["Si", 0.5275, 0.2197, 0.0026], ["Si", 0.7269, 0.0144, 0.0037], ["Si", 0.49, 0.7789, 0.9967], ["Si", 0.7648, 0.4804, 0.0017], ["O", 0.6675, 0.1487, 0.8071], ["Ca", 0.1273, 0.6329, 0.4954], ["O", 0.3947, 0.2801, 0.7834], ["O", 0.3791, 0.0354, 0.5437], ["Si", 0.2595, 0.5794, 0.7937], ["O", 0.922, 0.2252, 0.5181], ["Si", 0.7624, 0.7083, 0.8656], ["Ca", 0.9061, 0.6889, 0.7563], ["Ca", 0.2852, 0.9297, 0.6481], ["O", 0.8675, 0.9891, 0.4964], ["O", 0.8815, 0.0042, 0.6426], ["O", 0.709, 0.2854, 0.8733], ["O", 0.4744, 0.4879, 0.454], ["O", 0.1237, 0.6223, 0.4236], ["Ca", 0.9872, 0.4715, 0.8426], ["Si", 0.3363, 0.5104, 0.6414], ["Ca", 0.1085, 0.2857, 0.4865], ["O", 0.3773, 0.8742, 0.9878], ["O", 0.6291, 0.1178, 0.9865], ["Ca", 0.1796, 0.1172, 0.5795], ["O", 0.6789, 0.0953, 0.7203], ["O", 0.3218, 0.607, 0.5228], ["O", 0.658, 0.4496, 0.8002], ["O", 0.7213, 0.3656, 0.5819], ["Ca", 0.8636, 0.6898, 0.6535], ["O", 0.0818, 0.9921, 0.8594], ["Si", 0.509, 0.7678, 0.9046], ["Ca", 0.1898, 0.6253, 0.7034], ["Ca", 0.974, 0.9497, 0.7029], ["O", 0.2629, 0.6949, 0.7631], ["O", 0.3687, 0.7251, 0.8987], ["Si", 0.8719, 0.8816, 0.9351], ["Ca", 0.2812, 0.5484, 0.8813], ["O", 0.5966, 0.7226, 0.5414], ["Si", 0.7647, 0.2063, 0.8377], ["Ca", 0.5334, 0.7175, 0.6068], ["O", 0.3873, 0.5557, 0.8178], ["O", 0.0593, 0.2596, 0.9617], ["O", 0.1342, 0.006, 0.7617], ["O", 0.2558, 0.7821, 0.4586], ["O", 0.468, 0.2785, 0.9616], ["O", 0.8782, 0.5305, 0.5546], ["O", 0.8938, 0.4717, 0.6321], ["Ca", 0.3151, 0.8827, 0.7824], ["O", 0.3526, 0.1236, 0.616], ["Ca", 0.0102, 0.1601, 0.7862], ["O", 0.8711, 0.3793, 0.988], ["O", 0.9814, 0.7951, 0.954], ["O", 0.9903, 0.4542, 0.4581], ["Si", 0.7783, 0.2037, 0.7112], ["Si", 0.3102, 0.4735, 0.5431], ["Ca", 0.2434, 0.1382, 0.8601], ["Ca", 0.5123, 0.3086, 0.5953], ["O", 0.1041, 0.0774, 0.5127], ["O", 0.4454, 0.4153, 0.8967], ["Si", 0.3744, 0.3536, 0.9342], ["O", 0.759, 0.7542, 0.8191], ["O", 0.4625, 0.9121, 0.6121], ["Ca", 0.66, 0.0113, 0.6515], ["O", 0.6015, 0.1291, 0.4237], ["Si", 0.6813, 0.7687, 0.7136], ["O", 0.6529, 0.8098, 0.6675], ["Ca", 0.0983, 0.2659, 0.6746], ["O", 0.9996, 0.9127, 0.4383], ["O", 0.2583, 0.27, 0.9167], ["O", 0.9328, 0.0392, 0.5689], ["O", 0.92, 0.1658, 0.7224], ["O", 0.2169, 0.0045, 0.9494], ["O", 0.7995, 0.8531, 0.7312], ["Si", 0.7966, 0.4896, 0.5942], ["O", 0.0949, 0.4396, 0.901], ["O", 0.2312, 0.4595, 0.7625], ["O", 0.156, 0.0608, 0.6845], ["O", 0.6257, 0.6422, 0.4255], ["O", 0.5314, 0.9061, 0.8864], ["Ca", 0.5134, 0.1274, 0.7603], ["O", 0.6113, 0.6813, 0.8784], ["O", 0.739, 0.6275, 0.711], ["O", 0.6949, 0.5328, 0.964], ["O", 0.0187, 0.7344, 0.6997], ["Ca", 0.6993, 0.9307, 0.7868], ["O", 0.709, 0.3058, 0.4581], ["O", 0.4549, 0.9473, 0.4492], ["Si", 0.9622, 0.939, 0.6065], ["O", 0.2129, 0.4501, 0.6628], ["Si", 0.9788, 0.0725, 0.8801], ["O", 0.4508, 0.1322, 0.8607], ["Ca", 0.6745, 0.4682, 0.9041], ["O", 0.2043, 0.2288, 0.7367], ["Ca", 0.7958, 0.7278, 0.5471], ["Ca", 0.5175, 0.3178, 0.8379], ["Ca", 0.2847, 0.9859, 0.4853], ["Ca", 0.4796, 0.6985, 0.4902], ["O", 0.7721, 0.919, 0.9684], ["Ca", 0.572, 0.6378, 0.7985], ["Si", 0.1082, 0.3053, 0.9186], ["O", 0.1262, 0.1146, 0.4223], ["O", 0.4713, 0.4472, 0.6476], ["Si", 0.2179, 0.0761, 0.7282], ["O", 0.7528, 0.2462, 0.6649], ["O", 0.415, 0.3699, 0.5361], ["O", 0.169, 0.4292, 0.531], ["O", 0.9059, 0.805, 0.598], ["O", 0.7468, 0.3358, 0.7363], ["O", 0.2941, 0.2428, 0.4534], ["O", 0.1512, 0.591, 0.8273], ["Ca", 0.4854, 0.2981, 0.4768], ["O", 0.3001, 0.4884, 0.5929], ["O", 0.7812, 0.8103, 0.4497], ["Si", 0.449, 0.0423, 0.5874], ["O", 0.583, 0.1116, 0.5916], ["Si", 0.2544, 0.3151, 0.7754], ["O", 0.8675, 0.0965, 0.8472], ["O", 0.3016, 0.4637, 0.9589], ["O", 0.8138, 0.8149, 0.8961], ["O", 0.11, 0.9412, 0.6114], ["O", 0.8959, 0.4991, 0.7767], ["Si", 0.7839, 0.4045, 0.7796], ["Ca", 0.6772, 0.4548, 0.6753], ["O", 0.1639, 0.2774, 0.8123], ["O", 0.5776, 0.7798, 0.7483], ["Si", 0.9569, 0.0817, 0.5221], ["O", 0.315, 0.9407, 0.85], ["O", 0.8283, 0.5784, 0.8715], ["O", 0.7072, 0.5957, 0.6124], ["O", 0.9289, 0.013, 0.9213], ["O", 0.5047, 0.9545, 0.8062], ["Si", 0.4582, 0.9872, 0.8519], ["O", 0.1346, 0.6292, 0.9818], ["Si", 0.9046, 0.8639, 0.472], ["Ca", 0.0774, 0.4494, 0.5964], ["Ca", 0.8262, 0.3966, 0.5033], ["O", 0.3557, 0.0237, 0.7296], ["Ca", 0.2034, 0.865, 0.9014], ["O", 0.9599, 0.7597, 0.5003], ["O", 0.8549, 0.2984, 0.8093], ["O", 0.5482, 0.7547, 0.9519], ["Ca", 0.8539, 0.2109, 0.6055], ["O", 0.0565, 0.256, 0.6101], ["O", 0.0413, 0.209, 0.8869], ["O", 0.3368, 0.6571, 0.6514]]}, "structure_after_r2scan": {"lattice_angstrom": [[10.88, 0.0, 0.0], [0.0, 10.88, 0.0], [0.0, 0.0, 33.133]], "sites_fractional": [["Si", 0.0273, 0.0168, 0.4018], ["Si", 0.2401, 0.2149, 0.4082], ["Si", 0.0258, 0.5121, 0.4129], ["Si", 0.2276, 0.7383, 0.4124], ["Si", 0.5153, 0.0114, 0.4116], ["Si", 0.7074, 0.2386, 0.4139], ["Si", 0.5232, 0.5343, 0.4102], ["Si", 0.7328, 0.7382, 0.4091], ["Si", 0.1322, 0.3715, 0.3715], ["Si", 0.3803, 0.1157, 0.3672], ["Si", 0.1328, 0.8729, 0.3648], ["Si", 0.3753, 0.6346, 0.3711], ["Si", 0.6206, 0.3809, 0.3692], ["Si", 0.8672, 0.1332, 0.3741], ["Si", 0.6279, 0.8792, 0.3691], ["Si", 0.8778, 0.6201, 0.3727], ["Si", 0.9981, 0.2519, 0.3303], ["Si", 0.2539, 0.9993, 0.3256], ["Si", 0.9973, 0.747, 0.3285], ["Si", 0.2537, 0.5016, 0.3296], ["Si", 0.4987, 0.2525, 0.3279], ["Si", 0.7536, 0.0041, 0.3291], ["Si", 0.5001, 0.7545, 0.3284], ["Si", 0.7524, 0.5003, 0.3289], ["Si", 0.125, 0.125, 0.2873], ["Si", 0.375, 0.375, 0.2873], ["Si", 0.125, 0.625, 0.2873], ["Si", 0.375, 0.875, 0.2873], ["Si", 0.625, 0.125, 0.2873], ["Si", 0.875, 0.375, 0.2873], ["Si", 0.625, 0.625, 0.2873], ["Si", 0.875, 0.875, 0.2873], ["Si", 0.0, 0.0, 0.2463], ["Si", 0.25, 0.25, 0.2463], ["Si", 0.0, 0.5, 0.2463], ["Si", 0.25, 0.75, 0.2463], ["Si", 0.5, 0.0, 0.2463], ["Si", 0.75, 0.25, 0.2463], ["Si", 0.5, 0.5, 0.2463], ["Si", 0.75, 0.75, 0.2463], ["Si", 0.125, 0.375, 0.2052], ["Si", 0.375, 0.125, 0.2052], ["Si", 0.125, 0.875, 0.2052], ["Si", 0.375, 0.625, 0.2052], ["Si", 0.625, 0.375, 0.2052], ["Si", 0.875, 0.125, 0.2052], ["Si", 0.625, 0.875, 0.2052], ["Si", 0.875, 0.625, 0.2052], ["Si", 0.0, 0.25, 0.1642], ["Si", 0.25, 0.0, 0.1642], ["Si", 0.0, 0.75, 0.1642], ["Si", 0.25, 0.5, 0.1642], ["Si", 0.5, 0.25, 0.1642], ["Si", 0.75, 0.0, 0.1642], ["Si", 0.5, 0.75, 0.1642], ["Si", 0.75, 0.5, 0.1642], ["Si", 0.125, 0.125, 0.1231], ["Si", 0.375, 0.375, 0.1231], ["Si", 0.125, 0.625, 0.1231], ["Si", 0.375, 0.875, 0.1231], ["Si", 0.625, 0.125, 0.1231], ["Si", 0.875, 0.375, 0.1231], ["Si", 0.625, 0.625, 0.1231], ["Si", 0.875, 0.875, 0.1231], ["Si", 0.0007, 0.999, 0.0808], ["Si", 0.2492, 0.252, 0.081], ["Si", 0.9966, 0.5069, 0.0829], ["Si", 0.2519, 0.7496, 0.0813], ["Si", 0.4921, 0.0037, 0.0835], ["Si", 0.7527, 0.2466, 0.0829], ["Si", 0.4995, 0.4989, 0.0812], ["Si", 0.7507, 0.7502, 0.0815], ["Si", 0.1243, 0.3862, 0.0427], ["Si", 0.368, 0.1215, 0.0391], ["Si", 0.1269, 0.8746, 0.0396], ["Si", 0.3804, 0.6279, 0.0386], ["Si", 0.6259, 0.3687, 0.0428], ["Si", 0.8774, 0.1256, 0.0393], ["Si", 0.6164, 0.8764, 0.045], ["Si", 0.8742, 0.627, 0.0386], ["Si", 0.977, 0.2866, 0.0036], ["Si", 0.2639, 0.9791, 0.9957], ["Si", 0.0254, 0.7295, 0.9986], ["Si", 0.2309, 0.5261, 0.0001], ["Si", 0.5245, 0.2196, 0.0032], ["Si", 0.7219, 0.0143, 0.0055], ["Si", 0.4829, 0.78, 0.999], ["Si", 0.7612, 0.4791, 0.002], ["O", 0.6613, 0.1327, 0.8074], ["Ca", 0.1254, 0.6329, 0.494], ["O", 0.3841, 0.2735, 0.7822], ["O", 0.3545, 0.0356, 0.5501], ["Si", 0.2454, 0.5686, 0.7937], ["O", 0.922, 0.2261, 0.5134], ["Si", 0.7504, 0.7029, 0.8688], ["Ca", 0.9085, 0.679, 0.7524], ["Ca", 0.2623, 0.8982, 0.648], ["O", 0.8601, 0.9853, 0.4973], ["O", 0.868, 0.012, 0.6418], ["O", 0.6901, 0.2744, 0.8738], ["O", 0.4675, 0.4938, 0.453], ["O", 0.1254, 0.6258, 0.4228], ["Ca", 0.9721, 0.4685, 0.8444], ["Si", 0.344, 0.5134, 0.6397], ["Ca", 0.1085, 0.2863, 0.485], ["O", 0.3718, 0.8751, 0.9883], ["O", 0.6261, 0.1177, 0.987], ["Ca", 0.1624, 0.0961, 0.5769], ["O", 0.6443, 0.1001, 0.7172], ["O", 0.3173, 0.6081, 0.5212], ["O", 0.6431, 0.4487, 0.8028], ["O", 0.7363, 0.3579, 0.5777], ["Ca", 0.8614, 0.6851, 0.6494], ["O", 0.0733, 0.9842, 0.8628], ["Si", 0.4997, 0.763, 0.9078], ["Ca", 0.1855, 0.6126, 0.7023], ["Ca", 0.9576, 0.9524, 0.7022], ["O", 0.2456, 0.6844, 0.7631], ["O", 0.3594, 0.7195, 0.9026], ["Si", 0.8645, 0.8788, 0.9371], ["Ca", 0.2712, 0.5459, 0.8818], ["O", 0.5845, 0.7263, 0.5419], ["Si", 0.7518, 0.1975, 0.8387], ["Ca", 0.5389, 0.7249, 0.6073], ["O", 0.3739, 0.5502, 0.8179], ["O", 0.0538, 0.2561, 0.9627], ["O", 0.108, 0.9958, 0.765], ["O", 0.2591, 0.7845, 0.458], ["O", 0.4643, 0.2783, 0.962], ["O", 0.8559, 0.5472, 0.5491], ["O", 0.905, 0.4745, 0.6242], ["Ca", 0.2866, 0.8698, 0.7884], ["O", 0.3149, 0.1077, 0.6238], ["Ca", 0.9905, 0.1558, 0.7872], ["O", 0.8683, 0.3787, 0.9883], ["O", 0.9787, 0.7958, 0.9552], ["O", 0.9959, 0.4594, 0.4583], ["Si", 0.7561, 0.2, 0.7137], ["Si", 0.3141, 0.4741, 0.5411], ["Ca", 0.2339, 0.1301, 0.8617], ["Ca", 0.5321, 0.3309, 0.5903], ["O", 0.0968, 0.0709, 0.5109], ["O", 0.4358, 0.4121, 0.8968], ["Si", 0.3674, 0.3514, 0.935], ["O", 0.7445, 0.7507, 0.8227], ["O", 0.4525, 0.9158, 0.6166], ["Ca", 0.6432, 0.0136, 0.6513], ["O", 0.6014, 0.1327, 0.4241], ["Si", 0.6834, 0.763, 0.7125], ["O", 0.6561, 0.809, 0.6668], ["Ca", 0.1923, 0.2334, 0.6632], ["O", 0.9975, 0.9194, 0.4379], ["O", 0.2521, 0.2669, 0.9174], ["O", 0.9292, 0.0513, 0.5688], ["O", 0.884, 0.1407, 0.7295], ["O", 0.2112, 0.0094, 0.9518], ["O", 0.7974, 0.8473, 0.7327], ["Si", 0.796, 0.4906, 0.5902], ["O", 0.0869, 0.4354, 0.9018], ["O", 0.2181, 0.4485, 0.7626], ["O", 0.1502, 0.0348, 0.6876], ["O", 0.6252, 0.6424, 0.4256], ["O", 0.5205, 0.9021, 0.8899], ["Ca", 0.4969, 0.1097, 0.7646], ["O", 0.6, 0.6759, 0.8816], ["O", 0.7471, 0.6249, 0.7077], ["O", 0.6905, 0.5288, 0.9638], ["O", 0.0177, 0.7262, 0.6955], ["Ca", 0.6931, 0.9198, 0.788], ["O", 0.7089, 0.3118, 0.4563], ["O", 0.4571, 0.9544, 0.4516], ["Si", 0.9408, 0.942, 0.6051], ["O", 0.2237, 0.4467, 0.6602], ["Si", 0.9704, 0.0684, 0.8819], ["O", 0.4412, 0.122, 0.8565], ["Ca", 0.661, 0.4597, 0.9051], ["O", 0.1916, 0.2151, 0.7365], ["Ca", 0.7831, 0.7396, 0.5397], ["Ca", 0.5025, 0.3156, 0.8374], ["Ca", 0.2833, 0.9873, 0.4854], ["Ca", 0.4711, 0.7018, 0.4887], ["O", 0.7672, 0.9152, 0.9712], ["Ca", 0.5599, 0.6404, 0.801], ["Si", 0.1018, 0.3013, 0.9196], ["O", 0.126, 0.1176, 0.4217], ["O", 0.4752, 0.4474, 0.6479], ["Si", 0.1991, 0.0596, 0.7326], ["O", 0.7487, 0.2525, 0.6676], ["O", 0.4239, 0.3766, 0.5331], ["O", 0.1739, 0.4231, 0.5319], ["O", 0.8709, 0.8158, 0.5952], ["O", 0.7298, 0.3326, 0.7392], ["O", 0.2946, 0.2425, 0.4533], ["O", 0.1382, 0.5813, 0.8274], ["Ca", 0.4878, 0.3029, 0.4729], ["O", 0.314, 0.4914, 0.5911], ["O", 0.7825, 0.8051, 0.4509], ["Si", 0.4232, 0.0472, 0.5939], ["O", 0.5482, 0.1284, 0.5978], ["Si", 0.2421, 0.3032, 0.7751], ["O", 0.8608, 0.0941, 0.8487], ["O", 0.2958, 0.4622, 0.9596], ["O", 0.8044, 0.8081, 0.8994], ["O", 0.0875, 0.9263, 0.6114], ["O", 0.8797, 0.4974, 0.7786], ["Si", 0.7681, 0.4023, 0.7819], ["Ca", 0.6717, 0.4536, 0.6764], ["O", 0.1548, 0.2651, 0.8126], ["O", 0.5786, 0.7649, 0.7468], ["Si", 0.9501, 0.0833, 0.5204], ["O", 0.3038, 0.9314, 0.8539], ["O", 0.8154, 0.5721, 0.8739], ["O", 0.6974, 0.5772, 0.614], ["O", 0.9165, 0.0117, 0.9229], ["O", 0.4941, 0.9269, 0.8088], ["Si", 0.4482, 0.9742, 0.8532], ["O", 0.1319, 0.6302, 0.9823], ["Si", 0.9061, 0.8656, 0.4713], ["Ca", 0.0946, 0.4422, 0.5984], ["Ca", 0.8264, 0.3991, 0.5014], ["O", 0.3357, 0.0084, 0.7388], ["Ca", 0.1942, 0.8616, 0.9075], ["O", 0.9663, 0.7646, 0.4996], ["O", 0.8385, 0.2962, 0.8116], ["O", 0.5429, 0.7521, 0.9547], ["Ca", 0.8703, 0.2229, 0.6135], ["O", 0.073, 0.2504, 0.6111], ["O", 0.0348, 0.2042, 0.8882], ["O", 0.3358, 0.6593, 0.6508]]}, "definitions": "The barrier for holes is the channel's valence edge less the insulator's, and that for electrons is the insulator's conduction edge less the channel's. By our own rule, the glass's valence edge passes over one filled level for every 20 anions, which in oxides usually puts it 0.2 to 0.7 eV under the highest, and with nitrogen can put it further. Its conduction edge passes over up to as many empty levels that are spread over fewer than ten atoms.", "run_times": ["r²SCAN and HSE06 on the channel's crystal in our DFT code (8 atoms): 26 s on 16 vCPUs (Intel Xeon).", "melt, quench and vibrations of the glass with PET-MAD, 6 runs (113 atoms): 1,828 to 2,548 s each on 4 vCPUs (AMD EPYC).", "r²SCAN relaxation of the glass in our DFT code, 6 runs (113 atoms): 233 to 663 s each on 16 vCPUs (AMD EPYC, Intel Xeon).", "levels of the glass in our DFT code, once with HSE06 and twice with dielectric-dependent PBE0, 6 runs (113 atoms): 206 to 513 s each on 16 vCPUs (AMD EPYC, Intel Xeon).", "melt and quench of the insulator on the channel with PET-MAD, 10 runs (229 atoms): 479 to 1,027 s each on 16 vCPUs (Intel Xeon).", "r²SCAN relaxation of the stack in our DFT code, 10 runs (229 atoms): 150 to 307 s each on 16 vCPUs (AMD EPYC, Intel Xeon)."]}